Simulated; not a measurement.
{"formula": "CrTa3(PO4)6", "space_group": "R3", "property": "band gap and magnetic moments under pressure", "method": {"name": "r²SCAN+U (U = 1 eV on Cr), from cells of slightly less and more volume with the shape and atoms relaxed, at 0 K", "program": "dft", "known_error": "In our tests of r²SCAN on nine mostly stiff crystals without moments, the gap's dE/d ln V was on average 1.0 eV from the measured one and its dE/dP 7 meV per GPa, though a soft crystal's error per GPa can be many times that, and those tests say nothing of a magnet's slopes."}, "notes": ["The slopes leave out spin–orbit coupling, which can change them.", "The remaining notes are on the crystal's structure and ground state.", "In our tests on oxides, the gap in r²SCAN with a U missed measured ones by 0.5 eV on average, and was about as often too wide as too narrow.", "r²SCAN+U can choose the wrong magnetic order, or give one to a crystal that really has none."], "caution": "Some of these results are doubtful; see the notes after them.", "structure": {"cell": {"a": 8.597, "c": 22.245}, "sites": [["Cr", "3a", 0, 0, 0.0007], ["Ta", "3a", 0, 0, 0.2158], ["Ta", "3a", 0, 0, 0.4986], ["Ta", "3a", 0, 0, 0.7132], ["P", "9b", 0.0041, 0.2795, 0.104], ["P", "9b", 0.0078, 0.7176, 0.6073], ["O", "9b", 0.0115, 0.8194, 0.2649], ["O", "9b", 0.0155, 0.8235, 0.5504], ["O", "9b", 0.0492, 0.2107, 0.7608], ["O", "9b", 0.0576, 0.2098, 0.0511], ["O", "9b", 0.1525, 0.4749, 0.1158], ["O", "9b", 0.1608, 0.4725, 0.8289], ["O", "9b", 0.1818, 0.7223, 0.6156], ["O", "9b", 0.1749, 0.7113, 0.3272]], "relaxed_in": "r²SCAN+U (U = 1 eV on Cr)", "starting_structure": "a guess, made by putting other elements into another crystal's structure, and relaxing or resizing it with learned potentials"}, "values": {"gap_slope_with_pressure_meV_per_GPa": -5.9, "gap_slope_with_log_volume_eV": 0.4, "least_direct_gap_slope_with_log_volume_eV": 0.48, "log_moment_slope_with_log_volume": -0.05, "hydrostatic_bulk_modulus_GPa": 68.1}, "ground_state": {"method": "r²SCAN+U", "program": "dft", "energy_above_hull_meV_per_atom": 0, "band_gap_eV": 3.44, "band_gap_with_spin_orbit_eV": 3.37, "magnetic_order": "ferromagnetic", "kind_of_order_is_decided_in_this_method": false}, "notes_on_the_results": {"notes": ["With 2% less and more volume (steps of 0.02 in ln V), and the shape and atoms relaxed, in the same magnetic order, the pressure changes by +1.22 and −1.51 GPa, which is a bulk modulus of 68.1 GPa. Each 1% of volume changes a by 0.20% and c by 0.59%.", "The r²SCAN+U gap changes by −8 meV when squeezed and by +8 meV when stretched, so dE/d ln V is 0.40 eV and dE/dP is −5.9 meV per GPa.", "The least direct gap changes by −8 meV when squeezed and by +11 meV when stretched, so its dE/d ln V is 0.48 eV and its dE/dP is −7.0 meV per GPa.", "The integral of the spin density's size, which is 0.09 μB per atom, changes by +0.09% when squeezed and by −0.09% when stretched, so d ln m/d ln V is −0.05. The net moment doesn't change.", "A slope of under 1 eV in the volume is within the method's error, so even its sign is unsure.", "The remaining notes are on the crystal's structure and ground state.", "The magnetic order is undecided, since the lowest states are too close to rank with confidence. The spins lie 8.6 Å or more apart and hardly couple, so they would be paramagnetic at all but the lowest temperatures."]}, "run_times": {"this_property": ["r²SCAN+U relaxation in a fixed cell, 7 runs (34 atoms, 98 k-points, spin-polarised): from 38 s (2 steps) to 1.8 min (7 steps) on 16 vCPUs (AMD EPYC), summing to 9.9 min.", "r²SCAN+U single point with band energies, 3 runs (34 atoms, 98 k-points, spin-polarised): from 38 s (bands at 31 k-points) to 60 s (bands at 32 k-points) on 16 vCPUs, summing to 2.3 min.", "Together these used 3.3 vCPU-hours."]}}